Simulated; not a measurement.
{"formula": "LuAg2", "space_group": "I4/mmm", "property": "optical response and colour of a metal", "method": {"name": "r²SCAN", "program": "dft", "known_error": "In our tests on 21 metals, its reflectance near 633 nm missed the measured one by 4 percentage points in the median, but by 19 to 28 in copper, TiN and AuAl₂, and in an earlier test by 38 in VN."}, "notes": ["The spectrum is that of independent particles, without local fields or spin–orbit coupling. The free electrons' damping isn't calculated, but taken as 0.1 eV. The transitions between bands are smeared by 0.1 eV, and their lifetimes, which would smooth peaks and dips, are left out.", "A reflectance is a flat surface's at normal incidence, and the colour is that of its mirror reflection in daylight. They and ε are means over polarisations. The film is free-standing and has that mean ε, and the sunlight is AM1.5G. The sphere is far smaller than the wavelength, and a value for a range is a mean over photon energy. The dip is the lowest clear local minimum from 390 to 750 nm, and its place is only rough.", "r²SCAN puts the filled d bands of Ag too high, so any transitions from them begin too low, in a true metal by some tenths of an eV.", "The lowest plasmon is taken as the first energy at which ε₁ rises through zero with an ε₂ under 2, or under 5 if that zero is sharp. The strongest peak of energy loss can lie far higher. Over 8 eV ε₁ often grazes zero, so the plasmon can be many eV wide, and another zero could have counted. Its energy hasn't been tested against measurement."], "structure": {"cell": {"a": 3.634, "c": 9.112}, "sites": [["Lu", "2a", 0, 0, 0], ["Ag", "4e", 0, 0, 0.3307]], "relaxed_in": "r²SCAN", "starting_structure": "a calculated one from the Materials Project"}, "values": {"unscreened_plasma_energy_of_free_electrons_eV": 5.02, "least_unscreened_plasma_energy_over_polarisations_eV": 4.79, "polarisation_of_plasmon_and_onset": "none, as they are those of the mean ε", "lowest_plasmon_eV": 10.98, "interband_onset_eV": null, "reflectance_percent": {"450 nm": 49, "550 nm": 46, "633 nm": 46, "650 nm": 47}, "permittivity_at_633_nm": {"ε1": 0.47, "ε2": 13}, "dip_in_reflectance": {"wavelength_nm": 580, "reflectance_percent": 43}, "interband_ε2": {"0.5 eV": 14, "0.75 eV": 11, "1 eV": 11, "1.25 eV": 20, "1.5 eV": 17, "2 eV": 12, "3 eV": 11, "5 eV": 5.9}, "colour_CIELAB": {"L*": 73, "a*": 0, "b*": -3, "C*": 3}, "sunlight_absorbed_by_an_opaque_piece_percent": 47, "daylight_through_a_10_nm_film_percent": 32, "width_of_hyperbolic_range_eV": 0.0, "absorption_of_a_small_sphere_in_water_um2_per_um3": {"400 to 700 nm": 19, "700 to 1350 nm": 8.1}, "mean_interband_ε2_from_800_to_2500_nm": 14}, "ground_state": {"method": "r²SCAN", "program": "dft", "energy_above_hull_meV_per_atom": 0, "magnetic_order": "none"}, "notes_on_the_results": {"notes": ["The free electrons' plasma energy is 5.02 eV (5.1 across c and 4.8 along c). The mean ε₁ first rises through zero at 1.09 eV, but with an ε₂ of 15 that is too damped to count as a plasmon. The lowest zero that is sharp, or has little loss, is the plasmon at 10.98 eV.", "Up to 8 eV, the mean ε₂ of the transitions between bands has local peaks of 22 at 1.3 eV and 6.3 at 7.5 eV. It is already over 1 at 0.3 eV, the lowest energy that is looked at, so no onset is given. A clear window, in which it stays under 1 just above the plasmon, is looked for only where the plasmon lies under 5 eV.", "At 633 nm, depending on the polarisation, it reflects 44% across c and 49% along c, a contrast of 5 points.", "The absorption of a small sphere of it in water has no strong, clear peak between 0.5 and 5 eV, but rises to 82 μm² per μm³ by 5 eV. The sphere's plasmon needs ε₁ near −3.5 and a small ε₂.", "From 3.02 eV to 3.79 eV, ε₁ is negative for one polarisation and positive for another, and that is the widest of several such stretches. But to count as hyperbolic it has to be larger in size than ε₂ in both, and no such range is 0.05 eV wide. Within that stretch it comes nearest at 3.64 eV, where ε is 1.4 + 9.3i across c and −1.7 + 5.7i along c."]}, "run_times": {"this_property": ["r²SCAN single point with independent-particle optics (3 atoms, 972 k-points, 24 empty bands): 4.0 min on 4 vCPUs (AMD EPYC)."]}}